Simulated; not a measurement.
{"formula": "Hf5Mn4Pd", "space_group": "P4/mmm", "property": "plasma frequency and Fermi velocity", "method": {"name": "r²SCAN", "program": "The DFT code and BoltzTraP2 26.3.1", "known_error": "In our tests on 28 metals, its plasma frequencies missed the measured ones by 13% in the median and were mostly too high, most of all in the magnets Fe and FeSn, at 1.7 and 2.6 times the measured."}, "notes": ["BoltzTraP2 interpolated the bands from 2970 irreducible k-points. The sums over the Fermi surface are at 300 K, without spin–orbit coupling. The plasma frequency is Drude's, unscreened. All electrons are taken to have one mean free path λ, which isn't calculated. Correlations that make electrons heavier are left out.", "These are the figures of the magnetic order that is given, and can change much with that order.", "The remaining notes are on the crystal's structure and ground state.", "r²SCAN can give a metal moments that are too large, or that the real one lacks, and can choose the wrong order.", "r²SCAN's large moments on Mn made several metals' volumes over 5% too large in our tests."], "caution": "The crystal's structure or ground state is in some doubt; see the notes after the results.", "structure": {"cell": {"a": 3.193, "c": 16.712}, "sites": [["Hf", "1a", 0, 0, 0], ["Hf", "2g", 0, 0, 0.2138], ["Hf", "2g", 0, 0, 0.3953], ["Mn", "2h", 0.5, 0.5, 0.1091], ["Mn", "2h", 0.5, 0.5, 0.3081], ["Pd", "1d", 0.5, 0.5, 0.5]], "relaxed_in": "r²SCAN", "starting_structure": "a calculated one from the Alexandria database"}, "values": {"plasma_frequency_eV": 3.19, "rms_fermi_velocity_1e5_m_per_s": 3.46, "resistivity_times_mean_free_path_1e-16_ohm_m2": 17.9, "lowest_plasma_frequency_eV": 0.9, "highest_plasma_frequency_eV": 3.85, "resistivity_times_mean_free_path_along_best_axis_1e-16_ohm_m2": 12.3, "resistivity_times_mean_free_path_along_worst_axis_1e-16_ohm_m2": 211}, "ground_state": {"method": "r²SCAN", "program": "dft", "energy_above_hull_meV_per_atom": 103, "magnetic_order": "antiferromagnetic", "kind_of_order_is_decided_in_this_method": false}, "notes_on_the_results": {"notes": ["The plasma frequency is 3.85 eV in the ab plane and 0.90 along c, with a root mean square of 3.19. On their own k-mesh, these sums have 0.55 states per eV and atom at the Fermi level.", "The resistivity times λ is 12.3 × 10⁻¹⁶ Ω m² in the ab plane and 211 along c, with a harmonic mean of 17.9.", "The remaining notes are on the crystal's structure and ground state.", "The magnetic order is undecided, since the lowest states are too close to rank with confidence."]}, "run_times": {"this_property": ["r²SCAN single point with band energies, 24 runs (20 atoms, 256 k-points, spin-polarised): from 76 s (bands at 240 k-points) to 4.9 min (bands at 320 k-points) on 16 vCPUs, summing to 65 min.", "BoltzTraP2, band interpolation and Boltzmann transport, 6 runs (20 atoms, 46 bands): from 4 s (36 irreducible k-points) to 97 s (2,970 irreducible k-points) on 4 vCPUs (AMD EPYC), summing to 2.2 min.", "Together these used 17 vCPU-hours."]}}